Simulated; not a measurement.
{"material": "amorphous Al₇₈Si₂₂ oxynitride with 8% N", "family": "silicate glasses and oxynitrides", "design": {"base": "Al", "second": "Si", "second_percent": 22, "third": null, "third_percent": 0, "fourth": null, "fourth_percent": 0, "nitrogen": 8}, "nominal_atomic_percent": {"Al": 30.61, "N": 4.86, "O": 55.89, "Si": 8.63}, "method": "The learned potential PET-MAD-S 1.6 cooled 6 melts of about 102 atoms (starting temperature 3400 to 4100 K) at 75 to 91 K/ps, with its pressure corrected to DFT's, to 45% of their starting temperature, and then to 300 K in a few ps. r²SCAN+rVV10 then relaxed each glass's atoms and volume at 0 K. Springs kept the hot anions from pairing. So fast a quench leaves more disorder than a real glass has, and the composition may really crystallise or unmix. VASP then calculated the cells in r²SCAN+rVV10 at one k-point, without spin. A cell counts as relaxed if no force is over 0.15 eV/Å. A learned potential proposes how the ions follow a strain or a field, and directions in which it slides are pinned. That can leave one cell's modulus a fifth too high. The moduli are Voigt's averages, an upper bound. Neighbours are counted within 1.32 times the cation's usual distance to its three nearest anions, and their means are over the cations. The mean bond length averages each kind of bond's median. The formation energy is from the elements' crystals and molecules, whose runs had their own cutoff and k-meshes, with no correction. The electrons' responses are plain r²SCAN's. The spectrum is of independent electrons on a finer mesh, with the empty bands raised by HSE06's shift. Tauc's line is fitted where α is 30,000 to 200,000 per cm, and no gap is given where it ends well below the cells' lowest transitions. The index is at 633 nm, from ε∞ in a finite field, with that spectrum's dispersion.", "check_against_measurements": {"summary": "Against measurements on dense films and bulk glasses of oxides and oxynitrides, this method's mean error, and its root-mean-square error in a change, were: density 1% low and 5% (45 cases); Young's modulus 18% low and 21% (29 cases); index 1% high and 3% (34 cases); dielectric constant κ 3% low and 37% (76 cases); Tauc gap 13% low and 23% (31 cases, and 1 with no value). Over amorphous materials of all sorts, they were 1% high and 2% for 50 bond lengths, and 1% high and 13% for 53 coordination numbers. No formation energy or thermal conductivity was compared.", "properties": {"density": {"bar": "met", "least_change_taken_as_resolved": "12%"}, "Young's modulus": {"bar": "missed, with an error in a change of 21% (23% among films), against a bar of 11% and 64% for predicting no change", "least_change_taken_as_resolved": "26%"}, "refractive index": {"bar": "missed, with an error in a change of 4.1% among films, against a bar of 3.5% and 19% for predicting no change", "least_change_taken_as_resolved": "7%"}, "dielectric constant κ": {"bar": "missed, with an error in a change of 37% (45% among films), against a bar of 15% and 90% for predicting no change", "least_change_taken_as_resolved": "57%"}, "Tauc gap": {"bar": "missed, with an error in a change of 23%, against a bar of 9% and 39% for predicting no change", "least_change_taken_as_resolved": "26%"}, "mean bond length": {"bar": "missed, with an error in a change of 2.7% among films, against a bar of 2% and 22% for predicting no change", "least_change_taken_as_resolved": "4%"}, "mean coordination number": {"bar": "missed, with an error in a change of 13% (15% among films), against a bar of 10% and 69% for predicting no change", "least_change_taken_as_resolved": "17%"}}}, "density_g_per_cm3": {"mean": 3.011, "standard_error": 0.034, "cells": 6}, "youngs_modulus_gpa": {"mean": 149.839, "standard_error": 4.897, "cells": 6}, "refractive_index": {"mean": 1.679, "standard_error": 0.009, "cells": 4}, "static_dielectric_constant": {"mean": 7.574, "standard_error": 0.278, "cells": 4}, "tauc_gap_ev": {"mean": 5.532, "standard_error": 0.104, "cells": 4}, "mean_coordination": {"mean": 4.444, "standard_error": 0.018, "cells": 6}, "mean_bond_length_angstrom": {"mean": 1.787, "standard_error": 0.004, "cells": 6}, "formation_energy_ev_per_atom": {"mean": -2.967, "standard_error": 0.008, "cells": 6}, "reuss_lower_bound_on_youngs_modulus_gpa": 141.799, "neighbours": {"Al": {"N": {"number": 0.441, "median_distance_angstrom": 1.89}, "O": {"number": 4.129, "median_distance_angstrom": 1.816}}, "N": {"Al": {"number": 2.733, "median_distance_angstrom": 1.89}, "Si": {"number": 0.867, "median_distance_angstrom": 1.705}}, "O": {"Al": {"number": 2.259, "median_distance_angstrom": 1.816}, "Si": {"number": 0.547, "median_distance_angstrom": 1.636}}, "Si": {"N": {"number": 0.491, "median_distance_angstrom": 1.705}, "O": {"number": 3.509, "median_distance_angstrom": 1.636}}}, "spectrum": {"note": "Near and below the gap it includes the defect states that so fast a quench leaves.", "photon_energy_ev": [4.5, 5.0, 5.5, 6.0, 6.5, 7.0, 7.5, 8.0, 8.5], "epsilon_2": [0.003, 0.006, 0.037, 0.078, 0.204, 0.365, 0.576, 0.823, 1.052]}, "notes_on_the_results": {"remarks": ["HSE06's highest filled and lowest empty levels at Γ, which may be a defect's, lie 4.95, 4.07, 4.37, 5.14 eV apart in the cells. It puts the six levels on each side of the gap 1.04 eV further apart, on average, than r²SCAN does.", "Tauc's line is fitted to the cells' mean r²SCAN spectrum of independent electrons, raised by that much, where α is 30,000 to 200,000 cm⁻¹. α first reaches 10,000 cm⁻¹ at 5.80 eV and 100,000 cm⁻¹ at 7.45 eV.", "The cells' own indices are 1.680, 1.681, 1.655, 1.699, and those cells' mean density is 3.015 g/cm³."]}, "run_times": ["melt and quench on the learned potential PET-MAD-S 1.6 (with VASP's single points, to correct its pressure), 6 runs (99 to 102 atoms): 4,048 to 7,475 s each on 4 vCPUs (AMD EPYC, Intel Xeon).", "r²SCAN+rVV10 relaxation in VASP, 6 runs (99 to 102 atoms): 218 to 941 s each on 16 vCPUs (AMD EPYC, Intel Xeon).", "r²SCAN response to a field in VASP, 4 runs (99 to 102 atoms): 469 to 725 s each on 16 vCPUs (AMD EPYC, Intel Xeon).", "r²SCAN+rVV10 force constants in VASP, 4 runs (99 to 102 atoms): 340 to 889 s each on 16 vCPUs (AMD EPYC, Intel Xeon).", "r²SCAN+rVV10 elastic constants in VASP, 6 runs (99 to 102 atoms): 591 to 1,077 s each on 16 vCPUs (AMD EPYC, Intel Xeon).", "HSE06 levels in VASP, 4 runs (99 to 102 atoms): 75 to 193 s each on 16 vCPUs (AMD EPYC).", "r²SCAN optical spectrum in VASP, 4 runs (99 to 102 atoms): 451 to 586 s each on 16 vCPUs (AMD EPYC, Intel Xeon)."]}